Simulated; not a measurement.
{"formula": "MoO2F2", "space_group": "Cmcm", "property": "relaxed structure and formation energy", "method": {"name": "r²SCAN+rVV10", "program": "dft", "known_error": "On layered crystals in our tests, it missed measured formation enthalpies by 0.08 eV per atom and volumes by 1.9% on average; but in 131 F-rich crystals, r²SCAN+rVV10, mostly without a U, made every volume smaller than the measured one, by 6% on average. Its competing phases and elements may have used any of our builds. Put on one zero, their energies agreed within 0.13 meV per atom in nine of ten, but about one magnetic run in fifty ended in another state."}, "notes": ["A learned potential took the relaxation's first steps, and DFT finished it. No distortion of lower symmetry was looked for, except any that an order of spins or orbitals brings, so the crystal may be unstable against one.", "The hull is built from a list of measured and predicted phases of these elements, in the same method. Most of those were relaxed by a learned potential and then loosely by DFT, which in a few left the potential's cell as it was.", "In our tests the cohesive energies of 22 transition metals missed by 0.4 eV per atom on average, and a compound carries its elements' errors in proportion.", "The formation energy is relative to bcc Mo, O₂ molecules and F₂ molecules.", "Our list of phases has no other structure of this formula, so none was compared.", "In a wide-gap oxide of Ti, V, Nb, Ta, Mo or W, the gap in r²SCAN+rVV10 is typically 0 to 15% below the measured edge of absorption, by our tests."], "structure": {"cell": {"a": 5.517, "b": 5.593, "c": 8.182}, "sites": [["Mo", "4c", 0, 0.1663, 0.25], ["O", "8g", 0.2439, 0.9768, 0.25], ["F", "8f", 0, 0.2543, 0.0318]], "relaxed_in": "r²SCAN+rVV10", "before_relaxation": {"source": "a calculated one from the Alexandria database", "space_group": "Cmcm", "cell": {"a": 5.612, "b": 5.679, "c": 9.196}, "sites": [["Mo", "4c", 0, 0.1667, 0.25], ["O", "8g", 0.2429, 0.9739, 0.25], ["F", "8f", 0, 0.2505, 0.0517]]}}, "values": {"formation_energy_eV_per_atom": -2.448, "energy_above_hull_meV_per_atom": 0, "cohesive_energy_eV_per_atom": 5.14, "band_gap_eV": 3.35, "gap_is_direct": false, "least_direct_gap_eV": 4.31, "density_g_per_cm3": 4.37, "volume_Å3_per_atom": 12.62, "magnetic_order": "none", "dimensions_of_bonding": 2, "is_polar": false, "nearest_neighbours_Å": {"Mo–O": 1.71, "Mo–F": 1.85}, "neighbours": {"Mo": "4 O (2 at 1.71 and 2 at 2.24 Å) and 2 F at 1.85 Å [MoO₄F₂ octahedron, uneven bonds, angles 78 to 104°]", "O": "2 Mo at 1.71 and 2.24 Å (167° apart)", "F": "1 Mo at 1.85 Å"}, "shortest_distances_of_other_pairs_Å": {"Mo–Mo": 3.93}, "lowest_mixture_of_other_formulas": [{"formula": "MoOF4", "space_group": "P2_1/c", "share_of_atoms": 0.6, "formation_energy_eV_per_atom": -2.635, "structure_is_from": "the Materials Project"}, {"formula": "MoO3", "space_group": "P2_1/c", "share_of_atoms": 0.4, "formation_energy_eV_per_atom": -2.093, "structure_is_from": "the Materials Project"}], "energy_above_that_mixture_meV_per_atom": -30}, "measured": ["Measured on MoO2F2 (phase not stated): density 3.494 g/cm³ (298 K).", "Measured on MoO2F2 (phase not stated): formation enthalpy -1200 kJ/mol (298 K)."], "notes_on_the_results": {"notes": ["Through its 4 O and 2 F, Mo shares corners with 4 Mo (Mo–O–Mo 167°).", "The strongest bonds, judged by their lengths, form layers, and the shortest contact between those is F–F at 2.80 Å.", "The MoO₃ in the mixture lies 22 meV per atom below a measured form, which is in space group Pnma (COD 9014987).", "The relaxed crystal is itself among the listed phases, one from OQMD.", "No moments survive from a start with parallel spins.", "The band gap is indirect, from the zone-boundary point k = (0, 1, 0) to a point near k = (0.23, 0, 0.39). The least direct gap lies at the zone-boundary point k = (0.5, 0.5, 0). Here k is in the reciprocal axes of the conventional cell."]}, "run_times": {"relaxation_and_ground_state": ["The learned potential PET-MAD, first guess at the structure, which DFT may not use (10 atoms): 13 s on 4 vCPUs (Intel Xeon).", "r²SCAN+rVV10 single point (10 atoms, 64 k-points, spin-polarised): 9 s on 4 vCPUs (AMD EPYC).", "r²SCAN+rVV10 relaxation (10 atoms, 64 k-points, 8 steps): 11 s on 4 vCPUs (AMD EPYC).", "r²SCAN+rVV10 relaxation (10 atoms, 300 k-points, 2 steps): 6 s on 16 vCPUs (AMD EPYC).", "r²SCAN+rVV10 single point with band energies, 3 runs (10 atoms, 64 k-points): from 6 s (bands at 10 k-points) to 9 s (bands at 103 k-points) on 4 vCPUs (AMD EPYC), summing to 22 s.", "Together these used 5.3 vCPU-minutes."]}}